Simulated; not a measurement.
{"formula": "CsPbBr3", "space_group": "Pnma", "property": "relaxed structure and ground state", "method": {"name": "r²SCANh", "program": "dft", "in_general": "The crystal is relaxed with density functional theory in a plane-wave PAW code, using r²SCANh, a hybrid of r²SCAN with a tenth of exact exchange, with spin. DFT starts from a learned potential's guess (PET-MAD or PET-OMat) where that lies near the starting structure, and from the starting structure too where the guess goes far. A few collinear magnetic orders are tried wherever a moment survives, and the relaxation keeps the starting symmetry unless such an order lowers it. All this is at 0 K, for perfectly ordered crystals, without zero-point energy, spin–orbit coupling, a Hubbard U or long-range dispersion forces. Here r²SCAN relaxes each crystal first and searches its magnetic orders. r²SCANh then relaxes it again on a coarser k-mesh, and its energy is corrected to the usual mesh by the change that r²SCAN shows between the two. That leaves an error of about 2 meV per atom in an insulator, and up to 20 in a metal. Where both functionals give a crystal no moments and a gap of over 0.15 eV, and r²SCAN shows that the coarser mesh displaces its structure, that is corrected in the same way.", "caveats": ["Spin–orbit coupling, which is left out, may narrow this gap. In our tests on 186 insulators with lead, pooled over methods from PBE and r²SCAN to hybrids and G₀W₀, it took 0.3 eV off the gap in the median, and up to 1.4."]}, "structure": {"cell": {"a": 8.454, "b": 11.804, "c": 8.128}, "sites": [["Cs", "4c", 0.0618, 0.25, 0.4815], ["Pb", "4a", 0, 0, 0], ["Br", "4c", 0.4912, 0.25, 0.5692], ["Br", "8d", 0.2032, 0.536, 0.6998]], "relaxed_in": "r²SCANh", "starting_structure": "a measured one from the Crystallography Open Database", "before_relaxation": {"space_group": "Pnma", "cell": {"a": 8.244, "b": 11.735, "c": 8.198}, "sites": [["Cs", "4c", 0.031, 0.25, 0.493], ["Pb", "4a", 0, 0, 0], ["Br", "4c", 0.4963, 0.25, 0.5455], ["Br", "8d", 0.2065, 0.5239, 0.7061]]}}, "values": {"volume_Å3_per_atom": 40.55, "density_g_per_cm3": 4.75, "formation_energy_eV_per_atom": -1.521, "band_gap_eV": 2.87, "least_direct_gap_eV": 2.87, "magnetic_order": "none"}, "measured": ["Measured at an unlisted temperature: a = 8.244 Å, b = 11.735 Å and c = 8.198 Å (Stoumpos et al., Crystal Growth & Design, 2013; COD 4510745). The relaxed volume is 2.3% larger. In the measured cell, the relaxed fractional coordinates put every atom within 0.28 Å of its measured place."], "notes_on_the_results": {"notes": ["Relaxed CsPbBr₃: space group Pnma, 20 atoms in the primitive cell, 40.55 Å³ per atom, 4.75 g/cm³", "Neighbours: Cs has 9 Br (8 at 3.68 to 4.00 and 1 at 4.52 Å) [1 more Br at 4.88 Å]. Pb has 6 Br (2 at 3.00, 2 at 3.01 and 2 at 3.02 Å) [PbBr₆ octahedron]. Br1 has 2 Pb at 3.00 Å (158° apart) and 3 Cs (2 at 3.70 and 1 at 4.52 Å). Br2 has 2 Pb at 3.01 and 3.02 Å (153° apart) and 3 Cs (1 at 3.68, 1 at 3.95 and 1 at 4.00 Å).", "DFT ends in this structure both from the starting structure and from a learned potential's guess.", "Formation energy: −1.521 eV per atom, from bcc Cs (space group Im-3m), fcc Pb (space group Fm-3m) and solid Br₂ (space group Cmce).", "Magnetism: no moments.", "r²SCAN had relaxed the crystal to 40.55 Å³ per atom.", "Band gap (r²SCANh): 2.87 eV, direct, at Γ. Spin–orbit coupling, which is left out, may narrow this gap. In our tests on 186 insulators with lead, pooled over methods from PBE and r²SCAN to hybrids and G₀W₀, it took 0.3 eV off the gap in the median, and up to 1.4. On this structure r²SCAN's gap is 2.41 eV, and direct."]}, "run_times": {"this_calculation": ["r²SCAN single point, 3 runs (20 atoms): from 6 s (8 k-points) to 44 s (18 k-points, spin-polarised) on 4 vCPUs (AMD EPYC), summing to 92 s.", "r²SCAN single point (20 atoms, 72 k-points): 10 s on 16 vCPUs (AMD EPYC).", "r²SCAN relaxation, 2 runs (20 atoms): 37 s (18 k-points, 8 steps) and 43 s (72 k-points, 3 steps) on 16 vCPUs.", "r²SCAN relaxation (20 atoms, 8 k-points, 7 steps): 66 s on 4 vCPUs (AMD EPYC).", "r²SCANh relaxation (20 atoms, 8 k-points, 2 steps): 3.0 min on 16 vCPUs (AMD EPYC).", "r²SCAN single point with band energies (20 atoms, 18 k-points, bands at 47 k-points): 13 s on 16 vCPUs (AMD EPYC).", "r²SCAN single point with band energies (20 atoms, 18 k-points, bands at 4 k-points): 13 s on 4 vCPUs (AMD EPYC).", "r²SCANh single point (20 atoms, 8 k-points): 40 s on 32 vCPUs (AMD EPYC).", "Together these used 1.8 vCPU-hours."]}}